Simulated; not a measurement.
{"formula": "ScRhGe", "space_group": "Pnma", "property": "surface energy and work function", "of": {"face": "(1 0 1)", "termination": "Ge, with Sc at 0.09 Å beneath it as cut"}, "method": {"name": "r²SCAN on a slab", "program": "dft", "known_error": "In our r²SCAN tests, work functions were 0.2 eV too low on average and up to 0.7 (37 faces of 16 crystals), and five elements' mean surface energies within 21% of measurement; compounds' are untested."}, "notes": ["The surface stress is rough: in our test on one face of a metal, it went from 0.8 to 1.9 N/m with the mesh and the thickness.", "The slab is bare and stoichiometric. A learned potential (PET-OMat) chose its cut and starting positions, from which r²SCAN relaxed it. A reconstruction may have been missed, and no other thickness was tried."], "structure": {"cell": {"a": 6.548, "b": 4.128, "c": 7.387}, "sites": [["Sc", "4c", 0.0113, 0.25, 0.1956], ["Rh", "4c", 0.1557, 0.25, 0.5625], ["Ge", "4c", 0.2783, 0.25, 0.8867]], "relaxed_in": "r²SCAN", "starting_structure": "a calculated one from the Materials Project", "slab": {"atoms": 36, "thickness_A": 14.7, "surface_cell": {"a": 4.13, "b": 9.87, "gamma": 90.0}}}, "values": {"surface_energy_J_per_m2": 1.48, "work_function_eV": 3.49, "tensile_surface_stress_averaged_over_directions_N_per_m": 0.3, "outer_atoms_move_out_from_slab_middle_A": {"Ge": 0.02}}, "ground_state": {"method": "r²SCAN", "program": "dft", "energy_above_hull_meV_per_atom": 0, "magnetic_order": "none"}, "notes_on_the_results": {"notes": ["The cut breaks 14.7 Sc–Ge (2.87 Å), 14.7 Sc–Rh (3.01 to 3.16 Å), 14.7 Sc–Sc (3.37 to 3.55 Å) and 4.9 Rh–Ge (2.53 Å) bonds per nm², for the two new faces together."]}, "run_times": {"this_property": ["The learned potential PET-OMat, first guess at the structure, which DFT may not use (12 atoms): 9 s on 4 vCPUs (AMD EPYC).", "The learned potential PET-OMat, screening and relaxations of candidate slabs, 3 runs (at most 112 atoms): from 32 s (1 face) to 3.1 min (13 faces) on 16 vCPUs, summing to 4.5 min.", "r²SCAN relaxation in a fixed cell, 3 runs (cell with vacuum): from 32 s (24 atoms, 45 k-points, 6 steps) to 51 s (36 atoms, 36 k-points, 5 steps) on 16 vCPUs (AMD EPYC), summing to 2.1 min.", "r²SCAN single point, 6 runs: from 20 s (12 atoms, 1,134 k-points) to 56 s (36 atoms, 84 k-points, cell with vacuum) on 16 vCPUs (AMD EPYC), summing to 3.3 min.", "Together these used 2.6 vCPU-hours.", "These runs were for 3 cuts of its faces together."]}}